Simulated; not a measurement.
{"title": "Dissociative adsorption, on bare α-Al₂O₃(0001): Zr(NEtMe)₄ dissociates at its bond to NEtMe", "sort": "dissociative adsorption", "process": "Steps of this sort occur in chemical vapour and atomic layer deposition. These molecules and this surface are one of many combinations that were calculated for comparison, and need not be a working process.", "equation": "Zr(NEtMe)₄ → Zr(NEtMe)₃* + NEtMe*", "notation": "A star marks what is bound to the surface. NEtMe is ethylmethylamido.", "surface": "bare α-Al₂O₃(0001)", "molecules": ["Zr(NEtMe)₄, tetrakis(ethylmethylamido)zirconium (TEMAZ)"], "series": [{"series": "on several surfaces: Zr(NEtMe)₄ dissociates at its bond to NEtMe", "what_changes": "the surface", "here": "bare α-Al₂O₃(0001)"}, {"series": "on bare α-Al₂O₃(0001): M(NEtMe)₄ dissociates at its bond to NEtMe", "what_changes": "the central atom M", "here": "Zr"}, {"series": "on bare α-Al₂O₃(0001): ZrL₄ dissociates at its bond to L", "what_changes": "the ligand L", "here": "NEtMe"}], "method": {"slab": "The slab was cut from the bulk crystal, with 4 Al–O₃–Al layers, of which the lowest is held. Its back is bare and relaxed. The cell has r²SCAN+rVV10's own lattice constants. For this record DFT relaxed all but the 35 held atoms of the slab's 140 (Al₅₆O₈₄), in a periodic cell of 12.58 by 12.58 Å at 120° (1.37 nm²) that is 27.5 Å high. Any DFT that went into making the slab beforehand, as for its lattice constants, was done in our DFT code, another plane-wave PAW code.", "dft": "Plane-wave PAW DFT in VASP 6.6.1, with a cutoff of 500 eV, the Γ point alone, Gaussian smearing of 0.01 eV and a dipole correction. Each gas is one molecule in a box, at the same cutoff. The PAW datasets are VASP's Al, C_GW_new, H_GW, N_GW_new, O_GW_new and Zr_sv_GW, whose projectors are applied in real space on slabs. Structures were converged on r²SCAN+rVV10's own forces, to 0.03 eV/Å unless a doubt says otherwise, by our optimiser, in which a learned potential only chooses the next point. Each energy is then a single point from a fresh start, with its total moment held at a whole number. Where a closed shell on a slab had orbitals that polarise easily, or a narrow gap, a start with opposed moments was tried too, and a triplet if that won, if the gap was narrow or, in r²SCAN+rVV10, if one atom had filled and empty levels close together. A molecule with a small gap was tried at other total moments. Other methods began from r²SCAN+rVV10's moments, and on a slab kept an open shell's total. The lowest state is given, and that search can miss a lower one. The values in HSE06-D3(BJ), rev-vdW-DF2 and RPBE are such single points on r²SCAN+rVV10's structures, and not those methods' own minima or saddles. RPBE has no dispersion term, so can put a state that dispersion binds, as it does a large adsorbed molecule, far too high. Short launches in RPBE start each run, seed its spins, and print the charges of r²SCAN+rVV10's orbitals, which they then hold still. Their energies and forces, of which VASP can warn, aren't used.", "search": "Paths were searched with the potential PET-MAD (PET-MAD-S 1.6, learned from r²SCAN without spin), with D3(BJ) added. From 6 choices of reacting atoms it relaxed 224 poses with the bonds half made, tried to climb from 42 of them to saddles, and drove the bonds from 52 other starts, and found 17 paths, repeats included. The choices were of these sorts: with the molecule's Zr brought to an O atom bonded to three Al, and its N to an Al atom bonded to three O, across the bond between those; with the molecule's Zr brought to an O atom bonded to three Al, and its N to an Al atom bonded to three O. A second learned potential made 182 further searches for saddles and relaxed 200 poses of the adsorbed gas. The path that is given began as the second potential's proposal. 3 of the lowest paths were then tried in DFT. The record gives one that runs downhill from the gas if there is one, and otherwise the lowest, preferring those without side reactions. Each saddle has a negative curvature in DFT, and was followed down on both sides. A lower path, or another reaction altogether, may exist. Any barrier between the gas and the path's start wasn't searched for in DFT.", "zero_point_terms": "They are harmonic, from the vibrations of 20 atoms at and around the reacting bonds, with all the others held. Each is for r²SCAN+rVV10's own states, and needn't suit a method whose value is between others. None is given for a value whose free molecule isn't wholly among those atoms. DFT's are from central differences of 0.03 Å, which soften the turning of an X–H, so that a free H₂'s or HF's reads up to about 200i cm⁻¹. "}, "known_errors": ["This sort of step missed our check against measurements. Against 2 measured activation energies of water's and methanol's sticking on Si(001), with zero-point terms added, r²SCAN+rVV10 was off by 0.45 eV on average (123% of their mean size), and too low in each. On the same structures the error was 0.27 eV (74%) in HSE06-D3(BJ), 0.33 eV (92%) in rev-vdW-DF2, 0.15 eV (40%) in RPBE. An apparent activation energy of sticking is only a rough measure of the saddle's energy from the gas. No precursor was checked. These checks, and any counts of repeated searches, are from calculations in our DFT code, another code. On our DFT code's structures for 81 cases, VASP's barriers and energies differed from that code's by a mean 0.016 eV in r²SCAN+rVV10 (1.4% of their mean size), by 0.009 eV or less in HSE06-D3(BJ) and RPBE (under 1%), and by 0.031 eV in rev-vdW-DF2 (3%). In the 38 quickest of 64 cases that were repeated whole, r²SCAN+rVV10's values differed by a median 0.013 eV (1%). But three of those searches ended with another path or site, and had values up to fourfold, or 1.5 eV, apart.", "In 97 random steps of this kind, searched with one potential, a second search with twice the tries found a path more than 0.1 eV lower, or one with no barrier, in 16, where barriers averaged 0.9 eV. Three slower ones hadn't ended, and neither search can find a mechanism that wasn't among its routes.", "In our DFT code, a finer k-mesh moved barriers and reaction energies by under 0.01 eV on average (under 1%), and by 0.17 eV at most.", "Energies are electronic ones, extrapolated to no smearing, with no zero-point, thermal or entropy terms and no spin–orbit coupling. They hold for this slab and coverage, and the slab's size wasn't varied for this case."], "reacting_bonds": {"site_and_mechanism": "with the molecule's Zr brought to an O atom bonded to three Al, and its N to an Al atom bonded to three O", "bonds_to_form": ["Zr141–O125", "N156–Al139"], "bonds_to_break": ["Zr141–N156"]}, "outcome": "One saddle was found on the path.", "values": [{"quantity": "barrier", "definition": "The energy of the saddle less that of the adsorbed complex. The path itself starts 0.17 eV above the latter, and no barrier between those two was calculated.", "eV": {"r²SCAN+rVV10": 0.72, "HSE06-D3(BJ)": 0.75, "rev-vdW-DF2": 0.67, "RPBE": 0.59}, "agreement": "The slab's 3 methods with dispersion span 0.08 eV, or 11% of r²SCAN+rVV10's value.", "zero_point_term_to_add_eV": {"r²SCAN+rVV10": -0.04}}, {"quantity": "saddle's energy from the gas", "definition": "The energy of the saddle less that of the reactants apart. It's negative where the saddle lies below the gas's level.", "eV": {"r²SCAN+rVV10": -5.83, "HSE06-D3(BJ)": -6.07, "rev-vdW-DF2": -5.31, "RPBE": -1.97}, "agreement": "The slab's 3 methods with dispersion agree on the sign, and span 0.76 eV, or 13% of r²SCAN+rVV10's value. RPBE, without dispersion, has the same sign as r²SCAN+rVV10."}, {"quantity": "reverse barrier", "definition": "The energy of the saddle less that of the path's end.", "eV": {"r²SCAN+rVV10": 0.05, "HSE06-D3(BJ)": 0.08, "rev-vdW-DF2": 0.09, "RPBE": 0.15}, "agreement": "The slab's 3 methods with dispersion span 0.04 eV.", "zero_point_term_to_add_eV": {"r²SCAN+rVV10": 0.01}}, {"quantity": "adsorption energy", "definition": "The energy of the adsorbed complex less that of the reactants apart. It's negative where the gas binds, before it reacts. Only places near the reacting sites were searched.", "eV": {"r²SCAN+rVV10": -6.55, "HSE06-D3(BJ)": -6.81, "rev-vdW-DF2": -5.98, "RPBE": -2.56}, "agreement": "The slab's 3 methods with dispersion agree on the sign, and span 0.83 eV, or 13% of r²SCAN+rVV10's value. RPBE, without dispersion, has the same sign as r²SCAN+rVV10."}, {"quantity": "reaction energy", "definition": "The energy of the path's end less that of the reactants apart. It's negative where the step releases energy. The product is the minimum in which this path ends, and may not be the lowest.", "eV": {"r²SCAN+rVV10": -5.89, "HSE06-D3(BJ)": -6.15, "rev-vdW-DF2": -5.4, "RPBE": -2.12}, "agreement": "The slab's 3 methods with dispersion agree on the sign, and span 0.75 eV, or 13% of r²SCAN+rVV10's value. RPBE, without dispersion, has the same sign as r²SCAN+rVV10."}, {"quantity": "reaction energy to the lowest product found", "definition": "The same equation's energy, to the lowest product of a separate search over sites and conformers, which a learned potential proposed and DFT relaxed. No path to that product was calculated. This case's series take this value. Its route or site, before it relaxed: with the molecule's Zr brought to an O atom bonded to three Al, and its N to an Al atom bonded to three O. In it O125 is bonded to Al138, Al111, Al104 and Zr141; Al134 is bonded to O121, O113, O132 and N144; Zr141 is bonded to N180, O130, O125, O115, N156, N168 and C181; N144 is bonded to C145, C143 and Al134. The surface has also rebuilt (O83–Al139, O90–Al139 and O98–Al139 formed), which the value includes.", "eV": {"r²SCAN+rVV10": -6.35, "HSE06-D3(BJ)": -6.79, "rev-vdW-DF2": -5.9, "RPBE": -2.97}, "agreement": "The slab's 3 methods with dispersion agree on the sign, and span 0.89 eV, or 14% of r²SCAN+rVV10's value. RPBE, without dispersion, has the same sign as r²SCAN+rVV10."}], "notes": ["No rate is given, since the barrier or the vibrations that were calculated don't support one.", "HSE06-D3(BJ)'s exact exchange is on VASP's coarser grid (PRECFOCK = Fast). "], "states": {"about": "All of these are r²SCAN+rVV10's, unless a key names another method. An atom's number is its place in the cell, and a bonded neighbour is any atom within about 1.3 times the sum of the covalent radii, which at a saddle can be a mere contact. Energies count from the surface before the step, with any arriving gas far away. An imaginary wavenumber is from DFT's curvature along a direction that the optimiser's model gave, so its size is roughly a lower limit. A slab's gap and edges are those of the whole thin slab at its k-points, surface states and underside included, so they aren't the material's own. Where a molecule has no bound empty level, its LUMO is a state of its box. The dipole is the whole cell's, and is positive where its positive end is on top. Bader's charges are from VASP's smooth valence density, in basins that critic2 found, and in tests lay up to 0.23 e from those of our DFT code (about 6% of Si's, and 10% of H's). ", "in_order": [{"state": "the surface before the step", "is": "a minimum", "bonded_neighbours_Å": {"O125": "Al138 1.69, Al111 1.80, Al104 1.89", "Al139": "O126 1.69, O118 1.69, O130 1.69, Al76 3.17"}, "bader_charges_e": {"O125": -1.64, "Al139": 2.45}, "gap_eV": {"r²SCAN+rVV10": 5.36, "HSE06-D3(BJ)": 6.16}, "band_edges_from_the_vacuum_eV": {"r²SCAN+rVV10": {"highest_filled": -6.7, "lowest_empty": -1.34}, "HSE06-D3(BJ)": {"highest_filled": -7.43, "lowest_empty": -1.27}}, "dipole_e_Å": -0.02}, {"state": "the arriving gas", "is": "a molecule of ZrC₁₂H₃₂N₄", "lengths_Å": {"Zr141–N156": 2.05}, "bonded_neighbours_Å": {"Zr141": "N156 2.05, N144 2.06, N180 2.07, N168 2.08, C157 2.88", "N156": "C155 1.45, C157 1.45, Zr141 2.05"}, "bader_charges_e": {"Zr141": 2.34, "N156": -1.32}, "homo_lumo_gap_eV": {"r²SCAN+rVV10": 3.93, "HSE06-D3(BJ)": 4.72}}, {"state": "the adsorbed complex", "is": "a minimum off the path, the lowest that was found with the gas whole, which may lie at another site", "energy_eV": -6.55, "lengths_Å": {"Zr141–N156": 2.33, "N144–Al138": 1.89, "N156–Al139": 1.89}, "bonded_neighbours_Å": {"Al138": "O129 1.71, O117 1.72, O125 1.78, N144 1.89", "Al139": "O130 1.71, O126 1.72, O118 1.78, N156 1.89", "Zr141": "N168 2.11, N156 2.33, N180 2.34, N144 2.39, O125 2.40, O118 2.40, O132 2.40", "N144": "C145 1.49, C143 1.49, Al138 1.89, Zr141 2.39", "N156": "C157 1.48, C155 1.50, Al139 1.89, Zr141 2.33"}, "bader_charges_e": {"Al138": 2.46, "Al139": 2.46, "Zr141": 2.49, "N144": -1.42, "N156": -1.4, "sum over the atoms from the gas": -0.08}, "gap_eV": {"r²SCAN+rVV10": 3.07, "HSE06-D3(BJ)": 4.05}, "dipole_e_Å": 0.54, "other_bonds_since_the_reactants": "O118–Zr141, O132–Zr141, Al134–N180 and Al138–N144 formed"}, {"state": "the path's start", "is": "a minimum", "energy_eV": -6.38, "lengths_Å": {"Zr141–O125": 2.36, "N156–Al139": 1.89, "Zr141–N156": 2.38}, "other_bonds_since_the_reactants": "O118–Zr141, O132–Zr141, Al134–N180 and Al138–N144 formed"}, {"state": "the saddle", "is": "a saddle", "energy_eV": -5.83, "lengths_Å": {"Zr141–O125": 2.37, "N156–Al139": 1.84, "Zr141–N156": 3.04}, "angles_deg": {"N156–Zr141–O125": 90, "Zr141–N156–Al139": 77}, "bonded_neighbours_Å": {"O125": "Al138 1.79, Al111 1.86, Al104 1.95, Zr141 2.37", "Al139": "O126 1.71, O130 1.72, O118 1.82, N156 1.84", "Zr141": "N168 2.04, N180 2.36, N144 2.40, O118 2.23, O132 2.31, O125 2.37, C169 2.69, C181 2.85", "N156": "C157 1.46, C155 1.48, Al139 1.84"}, "bader_charges_e": {"O125": -1.62, "Al139": 2.46, "Zr141": 2.47, "N156": -1.42, "sum over the atoms from the gas": -0.11}, "gap_eV": {"r²SCAN+rVV10": 2.66, "HSE06-D3(BJ)": 3.6}, "dipole_e_Å": 0.5, "other_bonds_since_the_reactants": "O118–Zr141, O132–Zr141, Al134–N180 and Al138–N144 formed, and Zr141–C157 parted"}, {"state": "the path's end", "is": "a minimum", "energy_eV": -5.89, "lengths_Å": {"Zr141–O125": 2.36, "N156–Al139": 1.83, "Zr141–N156": 3.7}, "bonded_neighbours_Å": {"O125": "Al138 1.79, Al111 1.85, Al104 1.92, Zr141 2.36", "Al139": "O126 1.72, O130 1.73, O118 1.87, N156 1.83", "Zr141": "N168 2.04, N180 2.30, N144 2.38, O118 2.11, O132 2.25, O125 2.36, C169 2.77, C181 2.78", "N156": "C157 1.45, C155 1.46, Al139 1.83"}, "bader_charges_e": {"O125": -1.62, "Al139": 2.46, "Zr141": 2.48, "N156": -1.44, "sum over the atoms from the gas": -0.16}, "gap_eV": {"r²SCAN+rVV10": 2.09, "HSE06-D3(BJ)": 3.08}, "dipole_e_Å": 0.37, "other_bonds_since_the_reactants": "O118–Zr141, O132–Zr141, Al134–N180 and Al138–N144 formed, and Al104–O118 and Zr141–C157 parted"}]}, "structures": {"about": "Positions in Å of the reacting groups and the atoms that hold them, with the vacuum along +z. The slab is periodic in its plane, so two bonded atoms may be printed a cell apart. The minima and saddles are r²SCAN+rVV10's.", "the path's start": "Al104 10.78 2.08 11.38; Al111 8.11 1.57 11.75; O118 10.57 3.51 12.71; O125 9.64 1.18 12.73; O126 8.72 5.76 12.57; O130 7.71 3.10 12.56; O132 12.12 1.54 12.69; Al134 13.48 2.61 13.11; Al138 9.90 -0.55 13.09; Al139 8.95 4.15 13.10; Zr141 10.74 2.07 14.62; C142 8.16 -1.62 15.80; C143 8.70 -0.24 15.45; N144 10.11 -0.20 14.93; C145 11.06 -1.16 15.54; H146 8.35 -2.34 14.99; H147 8.58 -2.01 16.73; H148 7.08 -1.55 15.92; H149 8.57 0.42 16.31; H150 8.06 0.16 14.65; H151 11.78 -1.47 14.78; H152 11.61 -0.76 16.39; H153 10.55 -2.07 15.86; C154 8.35 6.12 15.65; C155 9.53 5.18 15.48; N156 9.17 3.82 14.95; C157 8.00 3.26 15.64; H158 7.71 5.84 16.50; H159 7.73 6.19 14.75; H160 8.74 7.13 15.85; H161 10.24 5.62 14.78; H162 10.03 5.10 16.45; H163 8.16 3.20 16.73; H164 7.78 2.26 15.26; H165 7.10 3.86 15.45; C166 9.32 1.33 18.78; C167 10.42 0.94 17.79; N168 10.67 1.91 16.72; C169 11.09 3.14 17.36; H170 8.37 1.52 18.28; H171 9.58 2.22 19.36; H172 9.18 0.52 19.50; H173 11.35 0.78 18.35; H174 10.15 -0.02 17.37; H175 11.49 3.85 16.63; H176 11.88 2.96 18.10; H177 10.27 3.65 17.88; C178 13.49 4.98 15.48; C179 13.78 3.51 15.78; N180 13.05 2.52 14.95; C181 13.47 1.18 15.42; H182 13.96 5.29 14.55; H183 13.88 5.59 16.30; H184 12.42 5.17 15.40; H185 13.59 3.29 16.84; H186 14.86 3.33 15.63; H187 13.24 1.06 16.48; H188 14.55 1.03 15.26; H189 12.98 0.40 14.85", "the saddle": "Al104 10.77 2.05 11.35; Al111 8.12 1.57 11.74; O118 10.52 3.55 12.85; O125 9.66 1.18 12.69; O126 8.71 5.79 12.56; O130 7.73 3.10 12.51; O132 12.13 1.57 12.66; Al134 13.54 2.61 13.09; Al138 9.89 -0.55 13.13; Al139 8.85 4.21 13.19; Zr141 10.85 2.10 14.51; C142 7.88 -1.14 15.75; C143 8.76 0.10 15.59; N144 10.10 -0.13 14.96; C145 10.87 -1.18 15.65; H146 7.79 -1.68 14.80; H147 8.25 -1.82 16.52; H148 6.88 -0.82 16.04; H149 8.88 0.59 16.56; H150 8.23 0.80 14.94; H151 11.73 -1.46 15.03; H152 11.23 -0.88 16.64; H153 10.27 -2.08 15.77; C154 8.12 5.57 17.05; C155 8.63 5.43 15.61; N156 8.60 4.07 15.02; C157 7.38 3.36 15.42; H158 8.59 4.87 17.76; H159 7.04 5.40 17.11; H160 8.32 6.58 17.40; H161 8.00 6.11 15.00; H162 9.64 5.83 15.53; H163 7.43 3.03 16.46; H164 7.23 2.49 14.78; H165 6.48 3.99 15.29; C166 9.74 2.15 18.81; C167 10.79 1.64 17.83; N168 10.75 2.30 16.54; C169 11.01 3.72 16.65; H170 8.74 2.08 18.38; H171 9.92 3.19 19.09; H172 9.77 1.55 19.73; H173 11.79 1.77 18.29; H174 10.65 0.57 17.68; H175 11.17 4.18 15.66; H176 11.92 3.93 17.23; H177 10.18 4.27 17.08; C178 13.99 4.72 15.55; C179 13.94 3.23 15.85; N180 13.16 2.40 14.91; C181 13.36 1.00 15.32; H182 14.51 4.93 14.61; H183 14.53 5.23 16.36; H184 13.00 5.17 15.47; H185 13.59 3.04 16.87; H186 14.98 2.85 15.82; H187 13.13 0.87 16.38; H188 14.39 0.67 15.12; H189 12.73 0.32 14.73", "the path's end": "Al104 10.77 2.00 11.27; Al111 8.12 1.59 11.74; O118 10.45 3.62 13.03; O125 9.69 1.18 12.63; O126 8.71 5.82 12.55; O130 7.74 3.11 12.54; O132 12.15 1.59 12.62; Al134 13.56 2.61 13.09; Al138 9.88 -0.54 13.12; Al139 8.74 4.29 13.33; Zr141 10.91 2.10 14.42; C142 7.66 -0.81 15.62; C143 8.69 0.32 15.53; N144 10.01 -0.04 14.95; C145 10.68 -1.09 15.74; H146 7.47 -1.26 14.64; H147 7.97 -1.58 16.32; H148 6.72 -0.39 15.99; H149 8.83 0.75 16.52; H150 8.26 1.12 14.90; H151 11.60 -1.40 15.24; H152 10.93 -0.76 16.76; H153 10.05 -1.98 15.82; C154 7.79 6.07 17.00; C155 8.07 5.87 15.51; N156 8.14 4.48 15.05; C157 7.00 3.71 15.48; H158 8.54 5.58 17.64; H159 6.81 5.68 17.28; H160 7.80 7.14 17.23; H161 7.26 6.40 14.96; H162 9.00 6.38 15.24; H163 7.02 3.45 16.55; H164 6.93 2.78 14.90; H165 6.04 4.25 15.30; C166 9.41 2.55 18.56; C167 10.59 2.07 17.72; N168 10.62 2.61 16.38; C169 10.82 4.06 16.39; H170 8.46 2.35 18.05; H171 9.47 3.62 18.76; H172 9.40 2.03 19.52; H173 11.53 2.32 18.25; H174 10.56 0.98 17.65; H175 11.05 4.44 15.38; H176 11.65 4.35 17.04; H177 9.91 4.58 16.67; C178 14.02 4.65 15.54; C179 13.82 3.20 15.92; N180 13.15 2.37 14.90; C181 13.27 0.96 15.33; H182 14.67 4.76 14.67; H183 14.48 5.18 16.39; H184 13.08 5.16 15.30; H185 13.28 3.10 16.87; H186 14.81 2.75 16.10; H187 12.94 0.84 16.37; H188 14.30 0.60 15.24; H189 12.68 0.29 14.69"}, "run_times": ["search for the step's paths with the learned potential PET-MAD and D3(BJ) (189 atoms): 30,453 s on 16 vCPUs (AMD EPYC).", "first guesses at the step's saddles with the learned potential PET-MAD and D3(BJ) (189 atoms): 1,002 s on 16 vCPUs (Intel Xeon).", "searches for saddles and their ends with a learned potential, and not DFT, 3 runs (189 atoms): 32 to 570 s each on one shared H100.", "turning groups about their bonds, with no energies: 3 s on 4 vCPUs (AMD EPYC).", "relaxations with a learned potential, and not DFT, 2 runs (189 atoms): 89 to 101 s each on one shared H100.", "checks of the proposed structures with the learned potential PET-MAD and D3(BJ), 2 runs (189 atoms): 33 to 384 s each on 8 vCPUs (AMD EPYC).", "r²SCAN+rVV10 relaxation in VASP, with the learned potential PET-MAD choosing the steps, 9 runs (140 to 189 atoms): 383 to 1,366 s each on 32 vCPUs (AMD EPYC, Intel Xeon).", "r²SCAN+rVV10 single point in VASP, after a rough start in RPBE, 12 runs (140 to 189 atoms): 332 to 1,554 s each on 32 vCPUs (AMD EPYC, Intel Xeon).", "r²SCAN+rVV10 relaxation of a molecule in VASP, with the learned potential PET-MAD choosing the steps (49 atoms): 4,454 s on 8 vCPUs (AMD EPYC).", "r²SCAN+rVV10 single point of a molecule in VASP, after a rough start in RPBE (49 atoms): 6,164 s on 8 vCPUs (AMD EPYC).", "r²SCAN+rVV10 search for saddles and their ends in VASP, with the learned potential PET-MAD choosing the steps (189 atoms): 7,771 s on 32 vCPUs (Intel Xeon).", "search for the lowest product with the learned potential PET-MAD and D3(BJ) (189 atoms): 1,206 s on 16 vCPUs (AMD EPYC).", "rev-vdW-DF2 single point in VASP, after a rough start in RPBE, 5 runs (140 to 189 atoms): 230 to 842 s each on 16 vCPUs (AMD EPYC, Intel Xeon).", "RPBE single point in VASP, after a rough start in RPBE, 5 runs (140 to 189 atoms): 179 to 715 s each on 16 vCPUs (AMD EPYC, Intel Xeon).", "HSE06-D3(BJ) single point in VASP, after a rough start in RPBE, 5 runs (140 to 189 atoms): 664 to 3,654 s each on 32 vCPUs (AMD EPYC, Intel Xeon).", "rev-vdW-DF2 single point of a molecule in VASP, after a rough start in RPBE (49 atoms): 4,615 s on 8 vCPUs (AMD EPYC).", "RPBE single point of a molecule in VASP, after a rough start in RPBE (49 atoms): 2,104 s on 8 vCPUs (AMD EPYC).", "HSE06-D3(BJ) single point of a molecule in VASP, after a rough start in RPBE (49 atoms): 379 s on 8 vCPUs (AMD EPYC).", "r²SCAN+rVV10 force constants by finite differences in VASP, 4 runs (140 to 189 atoms): 5,831 to 15,160 s each on 32 vCPUs (AMD EPYC, Intel Xeon).", "r²SCAN+rVV10 force constants by finite differences in VASP (49 atoms): 14,054 s on 8 vCPUs (AMD EPYC)."]}